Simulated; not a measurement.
{"formula": "C30H38N6O4", "space_group": "P-1", "property": "spin–orbit splittings at the band edges", "method": {"name": "r²SCAN with spin–orbit coupling", "program": "dft", "known_error": "In our tests on 11 semiconductors with no atom heavier than tellurium, r²SCAN's split-off energies were typically 5% under the measured ones (in Carrier and Wei, arXiv:cond-mat/0403409), while its gaps are usually too narrow, and its spin splittings have had only one test against measurement (Sakano et al., arXiv:1205.3005)."}, "notes": ["The bands, and so the gap, were made self-consistent with spin–orbit coupling, with no atom moved.", "The crystal has an inversion, which with time reversal keeps every level twofold, so no band's spins are split.", "Coordinates of k are in the reciprocal axes of the conventional cell.", "The remaining notes are on the crystal's structure and ground state.", "In a crystal of molecules, the gap in r²SCAN+rVV10 was typically 35 to 45% narrower than by G₀W₀ in our tests."], "structure": {"cell": {"a": 5.171, "b": 7.615, "c": 18.073, "alpha": 84.64, "beta": 80.13, "gamma": 71.51}, "sites": [["C", "2i", 0.0369, 0.2159, 0.0579], ["C", "2i", 0.0456, 1.0168, 0.346], ["C", "2i", 0.0671, 0.0663, 0.4824], ["C", "2i", 0.1782, 0.1746, 0.1276], ["C", "2i", 0.2312, 0.6247, 0.9332], ["C", "2i", 0.2485, 0.8321, 0.3241], ["C", "2i", 0.2537, 0.2279, 0.3939], ["C", "2i", 0.2784, 0.2721, 0.4636], ["C", "2i", 0.3401, 0.4205, 0.6669], ["C", "2i", 0.3654, 0.5923, 0.2438], ["C", "2i", 0.3663, 0.5801, 0.004], ["C", "2i", 0.3819, 0.0095, 0.8212], ["C", "2i", 0.3985, 0.501, 0.7253], ["C", "2i", 0.4448, 1.0152, 0.1173], ["C", "2i", 0.4812, 0.7484, 0.3581], ["H", "2i", -0.0421, 0.8873, 0.7029], ["H", "2i", 0.0037, 0.9093, 0.9558], ["H", "2i", 0.0383, 0.1419, 0.1756], ["H", "2i", 0.0498, 0.1727, 0.7858], ["H", "2i", 0.1774, 0.2477, 0.0096], ["H", "2i", 0.1601, -0.0029, 0.6381], ["H", "2i", 0.1924, 0.5008, 0.9171], ["H", "2i", 0.1569, 0.4869, 0.6409], ["H", "2i", 0.2202, 0.2986, 0.1417], ["H", "2i", 0.2206, 0.5494, 0.0511], ["H", "2i", 0.268, 0.6331, 0.7468], ["H", "2i", 0.3222, 0.2715, 0.3376], ["H", "2i", 0.3098, 0.5358, 0.1979], ["H", "2i", 0.374, 0.6592, 0.8862], ["H", "2i", 0.4049, 0.8839, 0.113], ["H", "2i", 0.3715, 0.3712, 0.477], ["H", "2i", 0.4069, 0.704, 0.0192], ["H", "2i", 0.4254, -0.0344, 0.9357], ["H", "2i", 0.4736, 0.1849, 0.5974], ["O", "2i", 0.1648, 0.1595, 0.8283], ["O", "2i", 0.433, 0.9009, 0.7712], ["N", "2i", 0.1157, 0.0985, 0.406], ["N", "2i", 0.1623, 0.1719, 0.5182], ["N", "2i", 0.1926, 0.7552, 0.2675]], "relaxed_in": "r²SCAN+rVV10", "starting_structure": "a measured one from the Crystallography Open Database"}, "values": {"r²SCAN_gap_without_the_coupling_eV": 3.01, "r²SCAN_gap_with_the_coupling_eV": 3.02, "valence_top_at": "zone-boundary point k = (0, 0.5, 0.5)", "conduction_bottom_at": "near k = (0.5, 0.19, 0.06)", "valence_spin_splitting_meV": 0, "valence_spin_splitting_coefficient_α_eV_Å": 0, "conduction_spin_splitting_meV": 0, "conduction_spin_splitting_coefficient_α_eV_Å": 0}, "ground_state": {"method": "r²SCAN+rVV10", "program": "dft", "energy_above_hull_meV_per_atom": 148, "magnetic_order": "none"}, "notes_on_the_results": {"notes": ["Without the coupling, neither edge is a threefold level that lies clear of the other bands, so no split-off energy is given.", "The remaining notes are on the crystal's structure and ground state.", "Its volume ends 8% smaller than in the measured structure from which it began. The calculation leaves out thermal and zero-point expansion."]}, "run_times": {"this_property": ["r²SCAN single point, 2 runs (78 atoms): 13 s (18 k-points) and 40 s (70 k-points) on 16 vCPUs (Intel Xeon).", "r²SCAN single point with band energies, 3 runs (78 atoms, 18 k-points): from 9 s (bands at 15 k-points) to 32 s (bands at 68 k-points) on 16 vCPUs, summing to 71 s.", "r²SCAN+SOC single point with band energies (78 atoms, 18 k-points, with a search for the band edges over many further k-points): 34 s on 16 vCPUs (Intel Xeon).", "Together these used 42 vCPU-minutes."]}}